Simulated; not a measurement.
{"formula": "RbTaOCl4", "space_group": "C2", "property": "band gap", "method": {"name": "HSE06, without phonons or spin–orbit coupling, but for the values that name the coupling", "program": "dft"}, "notes": ["HSE06's band edges were sought on its k-mesh, at points where the ground state's bands lie at or near their edges, and where its own levels pointed to a narrower gap. So a place that symmetry doesn't fix is usually taken from those bands, and is only rough.", "The change that spin–orbit coupling makes to the gap is from HSE06 made self-consistent with it.", "Coordinates of k are in the reciprocal axes of the conventional cell."], "caution": "The crystal's structure or ground state is in some doubt; see the notes after the results.", "structure": {"cell": {"a": 12.192, "b": 3.919, "c": 7.52, "beta": 109.09}, "sites": [["Rb", "2a", 0, 0, 0], ["Ta", "2b", 0, 0.4596, 0.5], ["O", "2b", 0, 0.9954, 0.5], ["Cl", "4c", 0.1414, 0.5042, 0.3459], ["Cl", "4c", 0.1495, 0.5031, 0.7997]], "relaxed_in": "r²SCAN+rVV10", "starting_structure": "a calculated one from the Open Quantum Materials Database"}, "values": {"band_gap_eV": 4.23, "gap_type": "indirect", "valence_top_at": "near k = (1, 0.33, 0)", "conduction_bottom_at": "zone-boundary point k = (1, 0, 0)", "least_direct_gap_eV": 4.35, "least_direct_gap_at": "zone-boundary point k = (1, 0, 0)", "band_gap_with_spin_orbit_eV": 4.19, "least_direct_gap_with_spin_orbit_eV": 4.31}, "ground_state": {"method": "r²SCAN+rVV10", "program": "dft", "energy_above_hull_meV_per_atom": 13, "band_gap_eV": 3.33, "band_gap_with_spin_orbit_eV": 3.28, "magnetic_order": "none"}, "notes_on_the_results": {"notes": ["The remaining notes are on the crystal's structure and ground state.", "The crystal's strongest bonds, judged by their lengths, formed layers before its relaxation, and now form a three-dimensional network."], "on_the_method": {"known_error": "In our tests on 35 oxides of early transition metals to which it gave over 4 eV, HSE06's gap was always wider than the measured one, mostly an edge of absorption, by 1.0 eV on average."}}, "run_times": {"this_property": ["HSE06 single point with band energies, 2 runs (7 atoms): 8 s (30 k-points, bands at 2 k-points) and 13 s (36 k-points, bands at 8 k-points) on 16 vCPUs (AMD EPYC).", "HSE06+SOC single point with band energies (7 atoms, 30 k-points, bands at 2 k-points): 1.9 min on 16 vCPUs (Intel Xeon).", "Together these used 37 vCPU-minutes."]}}